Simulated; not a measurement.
{"formula": "Y4SiSe3", "space_group": "I4/mmm", "property": "relaxed structure and formation energy", "method": {"name": "r²SCAN", "program": "dft", "known_error": "On compounds other than oxides and halides in our tests, it missed measured formation enthalpies by 0.06 eV per atom and volumes by 1.6% on average. Its competing phases and elements may have used any of our builds. Put on one zero, their energies agreed within 0.13 meV per atom in nine of ten, but about one magnetic run in fifty ended in another state."}, "notes": ["A learned potential took the relaxation's first steps, and DFT finished it. No distortion of lower symmetry was looked for, except any that an order of spins or orbitals brings, so the crystal may be unstable against one.", "The hull is built from a list of measured and predicted phases of these elements, in the same method. Most of those were relaxed by a learned potential and then loosely by DFT, which in a few left the potential's cell as it was.", "In our tests the cohesive energies of 22 transition metals missed by 0.4 eV per atom on average, and a compound carries its elements' errors in proportion.", "The states at the Fermi level are averaged over about 0.1 eV.", "A label such as Y1 counts that element's sites, in the structure's order.", "The formation energy is relative to hcp Y (ferromagnetic in r²SCAN, unlike the real metal; the moments lower that metal by about 40 meV per Y atom), diamond Si and trigonal Se.", "Our list of phases has no other structure of this formula, so none was compared."], "structure": {"cell": {"a": 5.776, "c": 11.647}, "sites": [["Y", "4c", 0, 0.5, 0], ["Y", "4e", 0, 0, 0.24], ["Si", "2a", 0, 0, 0], ["Se", "2b", 0, 0, 0.5], ["Se", "4d", 0, 0.5, 0.25]], "relaxed_in": "r²SCAN", "before_relaxation": {"source": "a calculated one, made by putting other elements into a structure from the Materials Project or the Crystallography Open Database and relaxing it with the learned potential PET-OMat", "space_group": "I4/mmm", "cell": {"a": 5.787, "c": 11.608}, "sites": [["Y", "4c", 0, 0.5, 0], ["Y", "4e", 0, 0, 0.2406], ["Si", "2a", 0, 0, 0], ["Se", "2b", 0, 0, 0.5], ["Se", "4d", 0, 0.5, 0.25]]}}, "values": {"formation_energy_eV_per_atom": -1.835, "energy_above_hull_meV_per_atom": 0, "cohesive_energy_eV_per_atom": 5.43, "band_gap_eV": 0.0, "states_at_fermi_level_per_eV_per_atom": 0.34, "unenhanced_sommerfeld_coefficient_mJ_per_K2_per_mol_of_atoms": 0.79, "density_g_per_cm3": 5.3, "volume_Å3_per_atom": 24.29, "magnetic_order": "none", "dimensions_of_bonding": 3, "is_polar": false, "nearest_neighbours_Å": {"Y–Si": 2.8, "Y–Se": 2.89}, "neighbours": {"Y1": "2 Si at 2.89 Å and 4 Se (2 at 2.89 and 2 at 2.91 Å)", "Y2": "1 Si at 2.80 Å and 5 Se (4 at 2.89 and 1 at 3.03 Å)", "Si": "6 Y (2 at 2.80 and 4 at 2.89 Å) [octahedron]", "Se1": "6 Y (4 at 2.89 and 2 at 3.03 Å)", "Se2": "6 Y (4 at 2.89 and 2 at 2.91 Å)"}, "lowest_mixture_of_other_formulas": [{"formula": "Y10Si3Se7", "space_group": "C2/m", "share_of_atoms": 0.625, "formation_energy_eV_per_atom": -1.788, "structure_is_by_analogy": true}, {"formula": "Y6SiSe5", "space_group": "C2/m", "share_of_atoms": 0.375, "formation_energy_eV_per_atom": -1.91, "structure_is_from": "Alexandria"}], "energy_above_that_mixture_meV_per_atom": -2}, "notes_on_the_results": {"notes": ["Through its 4 Se, Y1 shares edges with 4 Y, and corners with 12 Y (Y–Se–Y 88 to 180°). Through its 5 Se, Y2 shares edges with 8 Y, and corners with 9 Y (Y–Se–Y 88 to 180°). That count leaves out Si.", "The relaxed crystal is itself among the listed phases, one built by analogy with a form of Y₄SiS₃.", "No lower state came from starting with parallel spins."]}, "run_times": {"relaxation_and_ground_state": ["r²SCAN single point, 5 runs (8 atoms): from 7 s (200 k-points, light settings) to 12 s (200 k-points, spin-polarised, light settings) on 4 vCPUs (AMD EPYC), summing to 51 s.", "r²SCAN relaxation (8 atoms, 200 k-points, 4 steps): 11 s on 4 vCPUs (AMD EPYC).", "r²SCAN single point with band energies (8 atoms, 245 k-points, bands at 105 k-points): 17 s on 4 vCPUs (AMD EPYC).", "Together these used 5.3 vCPU-minutes."]}}